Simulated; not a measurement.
{"formula": "Mg4NiIrIn2", "space_group": "P-6m2", "property": "orbital make-up of the electronic states", "method": {"name": "r²SCAN, with Löwdin's projections of the states", "program": "our DFT code", "known_error": "In our tests on 61 crystals, our DFT code and VASP agreed within 0.05 eV on a centre and 1 point on a share nine times in ten, but another choice of orbitals often changes a share by 10 to 60% of itself, and typically moves a centre by 0.1 eV, or by 0.3 for an early metal's d and 0.7 for a metal's p."}, "notes": ["Our DFT code projects the states on free atoms' orbitals, made orthogonal by Löwdin's method, and our own script averages over energy, so counts and shares are approximate.", "A shell's centre is the mean energy of the middle 80% of its filled states, over all its element's atoms, and its marks are the means around their 10% and 90% points. Its count includes its share of the bonds, so a formally empty shell has one too.", "Energies are from the Fermi level, and states are counted down to −12 eV, or −17 for In 5s and In 5p. A shell may have gaps between its marks, so its centre is a mean and needn't be a level. Weight in a distant band can pull a mark far out, and the centre too.", "Densities of states are of both spins, and are converged to about 5%, except beside narrow peaks and in dips. Those at the Fermi level are averaged over about 0.1 eV, so beside a steep edge they take in its tail.", "The rest of the states lies in shells that aren't named, such as most elements' outer s, or in no orbital, as between the atoms. Most metals' empty p shells aren't projected on, so their neighbours' counts and shares take in part of that weight.", "These states are calculated without spin–orbit coupling, which would split In 5p and Ir 5d."], "structure": {"cell": {"a": 4.565, "c": 8.376}, "sites": [["Mg", "2g", 0, 0, 0.3284], ["Mg", "2h", "1/3", "2/3", 0.1739], ["Ni", "1a", 0, 0, 0], ["Ir", "1d", "1/3", "2/3", 0.5], ["In", "1e", "2/3", "1/3", 0], ["In", "1f", "2/3", "1/3", 0.5]], "relaxed_in": "r²SCAN", "starting_structure": "a calculated one from the Open Quantum Materials Database"}, "values": {"filled_shells": {"Ni 3d": {"electrons_per_atom": 9.0, "centre_eV": -1.46, "lower_mark_eV": -2.2, "upper_mark_eV": -0.8}, "Ir 5d": {"electrons_per_atom": 8.5, "centre_eV": -2.35, "lower_mark_eV": -3.7, "upper_mark_eV": -1.1}, "In 5s": {"electrons_per_atom": 1.5, "centre_eV": -5.87, "lower_mark_eV": -7.9, "upper_mark_eV": -2.2}, "In 5p": {"electrons_per_atom": 2.9, "centre_eV": -2.81, "lower_mark_eV": -5.5, "upper_mark_eV": -0.4}}, "states_at_the_fermi_level_per_eV_per_atom": 0.53, "mean_states_per_eV_per_atom_in_ranges_from_the_fermi_level": {"−1.5 to 0 eV": 0.84, "−0.3 to 0 eV": 0.59, "0 to 0.3 eV": 0.43, "0 to 1.5 eV": 0.26}, "shares_at_the_fermi_level_percent": {"In 5p": 36, "Ni 3d": 14, "Ir 5d": 13, "In 5s": 3, "the rest": 34}, "states_at_the_fermi_level_per_eV_per_atom_of_its_element": {"Ni 3d": 0.6, "Ir 5d": 0.54, "In 5s": 0.066, "In 5p": 0.78}}, "ground_state": {"method": "r²SCAN", "program": "our DFT code", "energy_above_hull_meV_per_atom": 18, "magnetic_order": "none"}, "notes_on_the_results": {"notes": ["Within 1.5 eV of the Fermi level the density of states, per eV and atom and averaged over about 0.1 eV, is highest (2.07) at −1.35 eV. It stays above half of that from −2.23 to −1.23 eV, which reaches beyond those 1.5 eV. Within 1.5 eV of the Fermi level it is lowest (0.18) at +1.00 eV."]}, "run_times": {"this_property": ["Our DFT code, r²SCAN single point with density of states (8 atoms, 405 k-points, 2,312-point k-mesh for the density of states): 62 s on 4 vCPUs (AMD EPYC)."]}}